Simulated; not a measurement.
{"title": "Selective deposition: binding and first reactions of HfCpCl₃ [trichloro(cyclopentadienyl)hafnium] on β-Si₃N₄(0001) with 6.0 OH and 6.0 NH per nm²", "notation": "A star marks what is bound to the surface. Cp is cyclopentadienyl.", "series": [{"series": "Selective deposition: HfCpCl₃ [trichloro(cyclopentadienyl)hafnium] on each surface", "what_changes": "the surface"}, {"series": "Selective deposition: each precursor on β-Si₃N₄(0001) with 6.0 OH and 6.0 NH per nm²", "what_changes": "the precursor"}], "method": {"slab": "The slab was cut from the bulk crystal, with five atomic planes. Its lowest layers are held at the bulk's places, and their cut bonds are capped with H. Its top was annealed with the learned potential PET-MAD-S 1.6, and r²SCAN+rVV10 then chose among several forms. For this record DFT relaxed all but the 60 held atoms of the slab's 150 (Si₄₅N₆₀H₃₆O₉), in a periodic cell of 13.16 by 13.16 Å at 120° (1.50 nm²) that is 27.5 Å high.", "dft": "Plane-wave PAW DFT, with a cutoff of 540 eV (around which the plane waves fade out), the Γ point alone, Gaussian smearing of 0.01 eV and a dipole correction. Each gas is one molecule in a box, at the same cutoff. Structures were converged on r²SCAN+rVV10's own forces, to 0.03 eV/Å unless a doubt says otherwise, by our optimiser, in which a learned potential only chooses the next point. Each energy is then a single point with a search for lower electronic states, magnetic ones included. The values in HSE06-D3(BJ), optB88-vdW, rev-vdW-DF2 and ωB97M-V are such single points on r²SCAN+rVV10's structures, and not those methods' own minima or saddles.", "search_for_poses": "Poses of the whole molecule were proposed by the learned potential PET-MAD-S 1.6.0 and another learned potential, from 240 starts and by brief heating. DFT relaxed 7 of the lowest. The bound state is the lowest that stayed whole, of those and of the reactions' own starts, and a lower one may exist.", "search_for_reactions": "The sorts of reaction were chosen by rule, from the molecule's groups and the face's sites. Each was searched with the potential PET-MAD (PET-MAD-S 1.6, learned from r²SCAN without spin), with D3(BJ) added, from many docked starts at a few sites of each kind and from the lowest poses, by climbing from half-made bonds and by driving them. A second search with a learned potential proposed further paths. DFT followed the likeliest paths of the likeliest sorts, going by their tops and by how firmly their products are held. A product is its own path's, and a lower one may lie at another site. A saddle has a negative curvature in DFT, and was followed down on both sides. No barrier was searched for between the gas, the bound state and a path's own start. A lower path, or another reaction altogether, may exist.", "warnings": "The optimiser's points go through the program's interface for dynamics, which can warn of a trajectory's energy whenever the search jumps to an unrelated structure. A real change of electronic state at a given structure shows against its single point, and is then listed as a doubt.", "states": "All of these are r²SCAN+rVV10's, unless a key names another method. An atom's number is its place in the cell, and a bonded neighbour is any atom within about 1.3 times the sum of the covalent radii, which at a saddle can be a mere contact. Energies count from the surface before the step, with any arriving gas far away. An imaginary wavenumber is from DFT's curvature along a direction that the optimiser's model gave, so its size is a lower limit. A slab's gap and edges are those of the whole thin slab at its k-points, surface states and underside included, so they aren't the material's own. Where a molecule has no bound empty level, its LUMO is a state of its box. The dipole is the whole cell's, and is positive where its positive end is on top. Lists of vibrations hold the other atoms still, and so can give a smaller imaginary one. Positions are those of the molecule and the atoms that hold it, with the vacuum along +z."}, "known_errors": ["This method's transition states missed our check against measurements: r²SCAN+rVV10 put 18 of 19, mostly of small molecules on silicon and metals, lower against the gas than experiments do, and was off by 0.38 eV on average (76% of their mean size, or 3.7 decades in a rate at 250 °C), and rev-vdW-DF2 by 0.30 eV (59%). A second check judged r²SCAN+rVV10's mean errors by pass marks that we fixed beforehand. Its measurements are mostly of small molecules, and its desorptions mostly of weakly bound ones, near 200 K. The 55 free-energy barriers to desorption from metals were 22% off, mostly too high, which passes, but is no better than guessing one value for all (rev-vdW-DF2 was 30% off, mostly too low, and misses). Without Au and Ag r²SCAN+rVV10's error is 32%, which would miss. The 31 on bare oxides and graphite were 18% off, which passes (rev-vdW-DF2 was 29% off, and misses). The 20 prefactors of desorption were 1.5 decades off, mostly too high, which only just passes, but is no better than guessing one value for all. The 16 free-energy barriers to a first reaction on metals were 26% off, mostly too low, which misses (rev-vdW-DF2 was 26% off, mostly too low, and misses). The 14 free-energy barriers to a layer's decomposition on metals were 51% off, mostly too high, which misses, and is no better than guessing one value for all (rev-vdW-DF2 was 50% off, and misses). The worst was four times too high, in a perfect layer that left its fragments no free site, and 3 more layers gave no value. The 10 chances that a precursor reacts at a collision were 4.2 decades off, too high in 8, which misses, and is no better than guessing one value for all (rev-vdW-DF2 was 4.0 decades off, too high in 8, and misses). About half of those references are our estimates from the dose that saturates a face, whereas the calculation is for its best site. The 12 chances that H₂ or CH₄ reacts at a collision with a metal were 1.6 decades off, too high in 12, which passes (rev-vdW-DF2 was 1.0 decades off, too high in 10, and passes). The 43 full layers' densities were 27% off, which misses. On metals the outcome was right for 42 of 43 molecules that react on heating, and 18 of 27 that leave whole, which misses. Another 5 of its slowest cases hadn't ended. No rate was checked for a precursor of Mo, Ru or Hf, on a native oxide, or for any precursor on a layer.", "In r²SCAN+rVV10, 39 bound states moved by 0.02 eV on average (1% of the binding), and by 0.2 eV at most. The tops of 34 fastest reactions moved by 0.11 eV (11% of the barrier): four were lower by 0.1 to 0.5 eV, and three were higher, the worst by 0.8 and 1.2 eV. Once a slower reaction's top fell by 0.5 eV, which made it the fastest. Both searches share their potentials and their rules for sites, so they can miss the same path.", "Outside the rates, energies are electronic ones, extrapolated to no smearing, with no zero-point, thermal or entropy terms and no spin–orbit coupling. They hold for this slab and coverage, and the slab's size wasn't varied for this case.", "The face is one ideal slab, without steps, defects or impurities other than any that its description names, and it carries one such molecule in each cell.", "These are calculated steps on ideal slabs, and no forecast of whether or where a film grows, even where the methods agree. A rule that we built on such steps called 22 of 50 published cases of selective deposition rightly (44%), where always saying “no selectivity” gets 25.", "The hydroxylated Si₃N₄ slab isn't in its lowest form. The values here count from the slab as it was prepared, unless they say otherwise."], "doubts": ["Some of these results are doubtful; see the notes after them."], "binding": {"value": {"quantity": "adsorption energy, which is negative where it binds. With its sign turned it's the barrier to desorption, if none lies in the way of adsorption", "eV": {"r²SCAN+rVV10": -1.19, "HSE06-D3(BJ)": -1.31, "optB88-vdW": -1.25, "rev-vdW-DF2": -0.98, "ωB97M-V": -1.33}, "agreement": "The slab's 5 methods with dispersion agree on the sign, and span 0.35 eV, or 29% of r²SCAN+rVV10's value."}, "relaxed_poses_above_the_lowest_in_r²SCAN+rVV10_eV": "0.00, 0.05, 0.07, 0.19, 0.54, 0.54, 0.57. These are the relaxations' own energies, before any search for a lower magnetic state.", "held_by": "1 bond between its Hf and the face's O and 5 hydrogen bonds between its Cl and the face's H", "shortest_distances_Å": {"its Hf to the face's O": 2.02, "its Cl to the face's H": 2.02}, "its_most_stretched_bond": "Hf–Cl, by 10%", "states": {"the surface alone": {"bonded_neighbours_Å": {"O133": "H136 0.97, Si85 1.63", "H150": "O147 0.97"}, "bader_charges_e": {"O133": -1.46, "H150": 0.61}, "gap_eV": {"r²SCAN+rVV10": 4.69, "HSE06-D3(BJ)": 5.07}, "band_edges_from_the_vacuum_eV": {"r²SCAN+rVV10": {"highest_filled": -6.61, "lowest_empty": -1.92}, "HSE06-D3(BJ)": {"highest_filled": -7.25, "lowest_empty": -2.17}}, "dipole_e_Å": -1.2}, "the free molecule": {"bonded_neighbours_Å": {"Hf151": "Cl164 2.33, Cl162 2.33, Cl163 2.33, C152 2.47, C155 2.48, C154 2.48, C153 2.48, C156 2.48", "Cl163": "Hf151 2.33"}, "bader_charges_e": {"Hf151": 2.33, "Cl163": -0.63}, "homo_lumo_gap_eV": {"r²SCAN+rVV10": 4.69, "HSE06-D3(BJ)": 5.51}}, "the bound molecule": {"bonded_neighbours_Å": {"O133": "Si85 1.62, Hf151 2.02", "H150": "O147 0.98", "Hf151": "O133 2.02, Cl162 2.36, Cl164 2.53, Cl163 2.58, C155 2.48, C156 2.49, C154 2.51, C152 2.51, C153 2.53", "Cl163": "Hf151 2.58"}, "bader_charges_e": {"O133": -1.53, "H150": 0.63, "Hf151": 2.43, "Cl163": -0.71, "sum over the atoms from the gas": -0.06}, "gap_eV": {"r²SCAN+rVV10": 3.77, "HSE06-D3(BJ)": 4.79}, "dipole_e_Å": -1.06}}, "vibrations": {"method": "r²SCAN+rVV10, harmonic, with imaginary wavenumbers written as negative", "moving_atoms": "C5H9Cl3HfNO", "zero_point_energy_less_the_reactants_eV": 0.03, "wavenumbers_per_cm": [3389, 3287, 3254, 3248, 3236, 3228, 3226, 3220, 3172, 1594, 1472, 1461, 1393, 1392, 1279, 1195, 1152, 1103, 1091, 1077, 1038, 1026, 955, 938, 932, 925, 863, 860, 849, 847, 840, 824, 717, 625, 622, 618, 536, 528, 523, 385, 347, 338, 318, 300, 286, 269, 248, 224, 181, 172, 157, 150, 117, 87, 78, 74, 58, 57, 44, 34]}, "positions_Å": "Si85 1.54 2.24 13.05; O133 1.99 1.41 14.36; O147 0.14 -2.60 14.34; H150 0.08 -1.82 14.92; Hf151 2.00 1.43 16.38; C152 0.19 2.21 17.94; C153 1.39 2.32 18.67; C154 2.19 3.30 18.04; C155 1.48 3.80 16.92; C156 0.24 3.12 16.86; H157 -0.61 1.53 18.16; H158 1.67 1.74 19.54; H159 3.18 3.60 18.34; H160 1.82 4.55 16.22; H161 -0.53 3.28 16.12; Cl162 2.96 -0.47 17.41; Cl163 -0.03 -0.09 15.96; Cl164 4.35 2.31 16.11"}, "reactions": [{"sort": "exchange of its Cl with the face's O–H", "equation": "O–H* + HfCpCl₃ → O–Hf(C₅H₅)Cl₂* + HCl", "reacting_bonds": {"where_the_path's_search_began": "at an OH bonded to one Si, with that group's own hydrogen", "bonds_to_form": ["H136–Cl162", "Hf151–O133"], "bonds_to_break": ["O133–H136"], "bonds_free_to_break_or_stay": ["Hf151–Cl162"]}, "outcome": "One saddle was found on the path.", "values": [{"quantity": "barrier, from the bound molecule to the highest saddle", "eV": {"r²SCAN+rVV10": 1.1, "HSE06-D3(BJ)": 1.13, "optB88-vdW": 1.06, "rev-vdW-DF2": 1.04, "ωB97M-V": 1.17}, "agreement": "The slab's 5 methods with dispersion span 0.13 eV, or 12% of r²SCAN+rVV10's value."}, {"quantity": "energy of the highest saddle, from the reactants apart", "eV": {"r²SCAN+rVV10": -0.08, "HSE06-D3(BJ)": -0.18, "optB88-vdW": -0.19, "rev-vdW-DF2": 0.06, "ωB97M-V": -0.16}, "agreement": "The slab's 5 methods with dispersion disagree on the sign, and span 0.25 eV, about a value near zero."}, {"quantity": "energy of the path's last minimum, from the reactants apart. It lies near or above the products apart, and no barrier between the two is known", "eV": {"r²SCAN+rVV10": -0.1, "HSE06-D3(BJ)": -0.22, "optB88-vdW": -0.23, "rev-vdW-DF2": 0.04, "ωB97M-V": -0.25}, "agreement": "The slab's 5 methods with dispersion disagree on the sign, and span 0.29 eV, or 290% of r²SCAN+rVV10's value."}, {"quantity": "reaction energy with the by-product in the gas, from the reactants apart", "eV": {"r²SCAN+rVV10": -0.23, "HSE06-D3(BJ)": -0.39, "optB88-vdW": -0.38, "rev-vdW-DF2": -0.16, "ωB97M-V": -0.39}, "agreement": "The slab's 5 methods with dispersion agree on the sign, and span 0.23 eV, or 100% of r²SCAN+rVV10's value."}], "states": [{"state": "the path's start", "is": "a minimum", "energy_eV": -0.79, "lengths_Å": {"H136–Cl162": 2.34, "Hf151–O133": 2.31, "O133–H136": 0.98, "Hf151–Cl162": 2.43}, "bonded_neighbours_Å": {"O133": "H136 0.98, Si85 1.69, Hf151 2.31", "H136": "O133 0.98", "Hf151": "O133 2.31, Cl163 2.36, Cl162 2.43, Cl164 2.43, C152 2.46, C156 2.47, C155 2.47, C153 2.48, C154 2.48", "Cl162": "Hf151 2.43"}, "bader_charges_e": {"O133": -1.47, "H136": 0.62, "Hf151": 2.39, "Cl162": -0.68, "sum over the atoms from the gas": 0.02}, "gap_eV": {"r²SCAN+rVV10": 3.28, "HSE06-D3(BJ)": 4.3}, "dipole_e_Å": -0.79}, {"state": "the saddle", "is": "a saddle", "energy_eV": -0.08, "lengths_Å": {"H136–Cl162": 1.39, "Hf151–O133": 2.03, "O133–H136": 1.45, "Hf151–Cl162": 3.16}, "angles_deg": {"O133–H136–Cl162": 158, "Hf151–Cl162–H136": 50, "H136–O133–Hf151": 91, "Cl162–Hf151–O133": 61}, "imaginary_wavenumber_per_cm": 96, "bonded_neighbours_Å": {"O133": "Si85 1.66, Hf151 2.03", "H136": "Cl162 1.39", "Hf151": "O133 2.03, Cl163 2.33, Cl164 2.36, C153 2.46, C152 2.47, C154 2.48, C155 2.50, C156 2.50", "Cl162": "H136 1.39"}, "bader_charges_e": {"O133": -1.48, "H136": 0.46, "Hf151": 2.4, "Cl162": -0.51}, "gap_eV": {"r²SCAN+rVV10": 3.32, "HSE06-D3(BJ)": 4.33}, "dipole_e_Å": -0.63}, {"state": "the path's end", "is": "a minimum", "energy_eV": -0.1, "lengths_Å": {"H136–Cl162": 1.32, "Hf151–O133": 1.99, "O133–H136": 1.79, "Hf151–Cl162": 3.5}, "bonded_neighbours_Å": {"O133": "Si85 1.65, Hf151 1.99", "H136": "Cl162 1.32", "Hf151": "O133 1.99, Cl163 2.34, Cl164 2.35, C153 2.46, C152 2.47, C154 2.48, C156 2.51, C155 2.51", "Cl162": "H136 1.32"}, "bader_charges_e": {"O133": -1.49, "H136": 0.38, "Hf151": 2.4, "Cl162": -0.4}, "gap_eV": {"r²SCAN+rVV10": 3.5, "HSE06-D3(BJ)": 4.5}, "dipole_e_Å": -0.62}, {"state": "the surface after the step", "is": "a minimum", "lengths_Å": {"Hf151–O133": 1.92}, "bonded_neighbours_Å": {"O133": "Si85 1.63, Hf151 1.92", "Hf151": "O133 1.92, Cl164 2.36, Cl163 2.36, C153 2.47, C154 2.47, C155 2.47, C152 2.50, C156 2.50"}, "bader_charges_e": {"O133": -1.48, "Hf151": 2.41}, "gap_eV": {"r²SCAN+rVV10": 3.68, "HSE06-D3(BJ)": 4.66}, "band_edges_from_the_vacuum_eV": {"r²SCAN+rVV10": {"highest_filled": -5.79, "lowest_empty": -2.11}, "HSE06-D3(BJ)": {"highest_filled": -6.4, "lowest_empty": -1.74}}, "dipole_e_Å": -0.52}, {"state": "the leaving gas", "is": "a molecule of HCl", "lengths_Å": {"H136–Cl162": 1.28}, "bonded_neighbours_Å": {"H136": "Cl162 1.28", "Cl162": "H136 1.28"}, "bader_charges_e": {"H136": 0.29, "Cl162": -0.29}, "homo_lumo_gap_eV": {"r²SCAN+rVV10": 7.77, "HSE06-D3(BJ)": 8.29}}], "vibrations_at_its_top": {"method": "r²SCAN+rVV10, harmonic, with imaginary wavenumbers written as negative", "moving_atoms": "C5H6Cl3HfO", "zero_point_energy_less_the_reactants_eV": -0.1, "wavenumbers_per_cm": [3249, 3241, 3236, 3227, 3221, 1567, 1467, 1459, 1390, 1389, 1277, 1150, 1087, 1076, 1035, 1028, 938, 932, 920, 862, 861, 850, 842, 832, 777, 712, 627, 623, 375, 347, 345, 316, 293, 280, 266, 167, 148, 133, 126, 107, 92, 78, 73, 66, 49, 36, 30, -97]}, "positions_Å": {"the saddle": "Si85 1.55 2.24 13.04; O133 1.95 1.52 14.48; H136 3.17 0.78 14.75; Hf151 1.62 1.78 16.47; C152 3.50 2.27 18.00; C153 3.65 3.12 16.88; C154 2.58 4.04 16.87; C155 1.77 3.76 18.00; C156 2.34 2.67 18.70; H157 4.14 1.44 18.27; H158 4.44 3.08 16.14; H159 2.40 4.79 16.12; H160 0.85 4.27 18.26; H161 1.93 2.20 19.58; Cl162 4.12 0.10 15.51; Cl163 1.18 -0.29 17.44; Cl164 -0.59 2.58 16.33", "the surface after the step": "Si85 1.55 2.23 13.02; O133 1.98 1.45 14.38; Hf151 2.25 1.14 16.26; C152 3.26 2.37 18.18; C153 3.36 3.20 17.03; C154 2.05 3.57 16.65; C155 1.14 2.94 17.54; C156 1.90 2.21 18.49; H157 4.09 1.91 18.70; H158 4.26 3.51 16.53; H159 1.78 4.19 15.81; H160 0.07 3.01 17.50; H161 1.49 1.60 19.29; Cl163 4.25 -0.11 16.19; Cl164 0.47 -0.32 16.77"}}, {"sort": "exchange of its C₅H₅ with the face's O–H", "equation": "O–H* + HfCpCl₃ → O–HfCl₃* + CpH", "reacting_bonds": {"where_the_path's_search_began": "at an OH bonded to one Si, with that group's own hydrogen", "bonds_to_form": ["H136–C152", "Hf151–O133"], "bonds_to_break": ["O133–H136"], "bonds_free_to_break_or_stay": ["Hf151–C152", "Hf151–C153", "Hf151–C154", "Hf151–C155", "Hf151–C156"]}, "outcome": "One saddle was found on the path.", "values": [{"quantity": "barrier, from the bound molecule to the highest saddle", "eV": {"r²SCAN+rVV10": 1.71, "HSE06-D3(BJ)": 1.82, "optB88-vdW": 1.66, "rev-vdW-DF2": 1.62, "ωB97M-V": 1.97}, "agreement": "The slab's 5 methods with dispersion span 0.35 eV, or 20% of r²SCAN+rVV10's value."}, {"quantity": "energy of the highest saddle, from the reactants apart", "eV": {"r²SCAN+rVV10": 0.52, "HSE06-D3(BJ)": 0.51, "optB88-vdW": 0.41, "rev-vdW-DF2": 0.65, "ωB97M-V": 0.64}, "agreement": "The slab's 5 methods with dispersion agree on the sign, and span 0.24 eV, or 46% of r²SCAN+rVV10's value."}, {"quantity": "reaction energy with all the products on the surface, from the reactants apart", "eV": {"r²SCAN+rVV10": -0.48, "HSE06-D3(BJ)": -0.58, "optB88-vdW": -0.72, "rev-vdW-DF2": -0.39, "ωB97M-V": -0.54}, "agreement": "The slab's 5 methods with dispersion agree on the sign, and span 0.33 eV, or 69% of r²SCAN+rVV10's value."}, {"quantity": "reaction energy with the by-product in the gas, from the reactants apart", "eV": {"r²SCAN+rVV10": 0.12, "HSE06-D3(BJ)": -0.02, "optB88-vdW": -0.14, "rev-vdW-DF2": 0.08, "ωB97M-V": 0.08}, "agreement": "The slab's 5 methods with dispersion disagree on the sign, and span 0.26 eV, or 217% of r²SCAN+rVV10's value."}, {"quantity": "desorption energy of the by-product, which includes the surface's relaxation afterwards, with no barrier searched for", "eV": {"r²SCAN+rVV10": 0.61, "HSE06-D3(BJ)": 0.56, "optB88-vdW": 0.58, "rev-vdW-DF2": 0.46, "ωB97M-V": 0.62}, "agreement": "The slab's 5 methods with dispersion agree on the sign, and span 0.16 eV, or 26% of r²SCAN+rVV10's value."}], "states": [{"state": "the saddle", "is": "a saddle", "energy_eV": 0.52, "lengths_Å": {"H136–C152": 1.31, "Hf151–O133": 2.12, "O133–H136": 1.4, "Hf151–C152": 2.51, "Hf151–C153": 2.57, "Hf151–C154": 2.57, "Hf151–C155": 2.57, "Hf151–C156": 2.56}, "angles_deg": {"O133–H136–C152": 159, "Hf151–C152–H136": 59, "H136–O133–Hf151": 72, "C152–Hf151–O133": 69, "C153–Hf151–O133": 90, "C154–Hf151–O133": 120, "C155–Hf151–O133": 120, "C156–Hf151–O133": 90}, "imaginary_wavenumber_per_cm": 939, "bonded_neighbours_Å": {"O133": "Si85 1.64, Hf151 2.12", "H136": "C152 1.31, Hf151 2.16", "Hf151": "O133 2.12, H136 2.16, Cl164 2.37, Cl162 2.39, Cl163 2.41, C152 2.51, C156 2.56, C153 2.57, C154 2.57, C155 2.57", "C152": "H157 1.09, H136 1.31, C156 1.46, C153 1.46, Hf151 2.51", "C153": "H158 1.08, C154 1.38, C152 1.46, Hf151 2.57", "C154": "H159 1.08, C153 1.38, C155 1.44, Hf151 2.57", "C155": "H160 1.08, C156 1.38, C154 1.44, Hf151 2.57", "C156": "H161 1.08, C155 1.38, C152 1.46, Hf151 2.56"}, "bader_charges_e": {"O133": -1.48, "H136": 0.36, "Hf151": 2.45, "C152": -0.29, "C153": -0.11, "C154": -0.11, "C155": -0.11, "C156": -0.12}, "gap_eV": {"r²SCAN+rVV10": 2.65, "HSE06-D3(BJ)": 3.59}, "dipole_e_Å": -0.67}, {"state": "the path's end", "is": "a minimum", "energy_eV": -0.48, "lengths_Å": {"H136–C152": 1.1, "Hf151–O133": 1.9, "O133–H136": 4.15, "Hf151–C152": 3.66, "Hf151–C153": 2.69, "Hf151–C154": 2.84, "Hf151–C155": 3.77, "Hf151–C156": 4.16}, "bonded_neighbours_Å": {"O133": "Si85 1.64, Hf151 1.90", "H136": "C152 1.10", "Hf151": "O133 1.90, Cl164 2.32, Cl162 2.38, Cl163 2.41, C153 2.69, C154 2.84", "C152": "H136 1.10, H157 1.10, C156 1.48, C153 1.49", "C153": "H158 1.08, C154 1.37, C152 1.49, Hf151 2.69", "C154": "H159 1.09, C153 1.37, C155 1.45, Hf151 2.84", "C155": "H160 1.08, C156 1.35, C154 1.45", "C156": "H161 1.08, C155 1.35, C152 1.48"}, "bader_charges_e": {"O133": -1.46, "H136": 0.1, "Hf151": 2.47, "C152": -0.01, "C153": -0.19, "C154": -0.12, "C155": -0.01, "C156": -0.01}, "gap_eV": {"r²SCAN+rVV10": 2.57, "HSE06-D3(BJ)": 3.53}, "dipole_e_Å": -0.46}, {"state": "the surface after the step", "is": "a minimum", "lengths_Å": {"Hf151–O133": 1.89}, "bonded_neighbours_Å": {"O133": "Si85 1.65, Hf151 1.89", "Hf151": "O133 1.89, Cl162 2.30, Cl164 2.31, Cl163 2.33"}, "bader_charges_e": {"O133": -1.46, "Hf151": 2.47}, "gap_eV": {"r²SCAN+rVV10": 3.51, "HSE06-D3(BJ)": 4.47}, "band_edges_from_the_vacuum_eV": {"r²SCAN+rVV10": {"highest_filled": -6.2, "lowest_empty": -2.69}, "HSE06-D3(BJ)": {"highest_filled": -6.83, "lowest_empty": -2.36}}, "dipole_e_Å": -0.86}]}], "other_sorts_that_were_searched": [{"sort": "exchange of its Cl with the face's N–H", "equation": "N–H* + HfCpCl₃ → N–Hf(C₅H₅)Cl₂* + HCl", "outcome": "The potential ranked it behind those above, so DFT didn't follow it."}, {"sort": "exchange of its C₅H₅ with the face's N–H", "equation": "N–H* + HfCpCl₃ → N–HfCl₃* + CpH", "outcome": "The potential ranked it behind those above, so DFT didn't follow it."}], "rates": {"about": "Rates are by transition-state theory, from each named method's energies on r²SCAN+rVV10's structures, with a value for each temperature. The spread is the range of the methods' logarithms. rev-vdW-DF2 and optB88-vdW are close kin, so their agreement shows little. Gases are ideal, with their translation, rigid rotation, symmetry number and spin. Calculated vibrations are r²SCAN+rVV10's harmonic ones, of the whole molecule and of the surface's light atoms that it engages. A small imaginary one counts as real, and any under 50 cm⁻¹ is raised to that. Estimated vibrations come from a rule of ours, which turns a gas's rigid motions into soft vibrations and is fitted to calculated ones, so their prefactors are only typical ones. On 919 calculated states, most of them outside that fit, it misses the free energy's thermal part by 12% on average (about 13-fold in a rate at 280 °C), and by far more with bulky ligands, so it's shifted to match a like calculated state where there is one. Every site is taken to cover 0.2 nm², to match the calculated one, to ignore its neighbours and to trap each molecule that strikes it while it's empty. Desorption follows from that by detailed balance. “At once” marks a constant over kT/h, about 10¹³ s⁻¹, where this theory fails and no spread is given. A reaction's rate is how fast an unreacted site is converted for good, if that were its only reaction. A product can fall back until its by-product leaves, or until a further step uses it up, which is assumed to take a second. Only the time that a site spends unreacted is counted, so a rate can exceed that step's. The rate includes the wait for a molecule, so it can't exceed the collisions, and methods that all reach that limit may still differ on the barrier. Tunnelling, other conformers and a weakly bound molecule's free gliding are left out, so the spread isn't the whole error. These are single steps on an ideal face, and not rates of growth.", "celsius": [150, 250, 350, 450], "gas_pressure_Pa": 10, "log10_collisions_with_a_site_per_second": [4.1, 4.1, 4.1, 4.0], "the_whole_molecule": {"vibrations": "calculated", "entropy_of_adsorption_J_per_mol_K_at_250_C_and_1_bar": -209, "desorption": {"log10_prefactor_per_second_at_250_C": 18.8, "arrhenius_activation_energy_eV_at_250_C": {"r²SCAN+rVV10": 1.1, "rev-vdW-DF2": 0.89, "optB88-vdW": 1.16, "HSE06-D3(BJ)": 1.22, "ωB97M-V": 1.24}, "log10_rate_constant_per_second": {"r²SCAN+rVV10": [5.7, 8.2, 9.9, 11.1], "rev-vdW-DF2": [8.2, 10.3, 11.6, 12.6], "optB88-vdW": [5.0, 7.6, 9.4, 10.7], "HSE06-D3(BJ)": [4.3, 7.1, 8.9, 10.3], "ωB97M-V": [4.1, 6.9, 8.8, 10.1], "spread": [4.1, 3.4, 2.8, 2.5]}}, "log10_share_of_sites_taken_if_it_did_not_react": {"r²SCAN+rVV10": [-1.6, -4.1, -5.9, -7.1], "rev-vdW-DF2": [-4.1, -6.2, -7.6, -8.6], "optB88-vdW": [-0.9, -3.5, -5.3, -6.6], "HSE06-D3(BJ)": [-0.4, -3.0, -4.9, -6.2], "ωB97M-V": [-0.3, -2.8, -4.7, -6.1], "spread": [3.8, 3.4, 2.9, 2.5]}}, "reactions": [{"equation": "O–H* + HfCpCl₃ → O–Hf(C₅H₅)Cl₂* + HCl", "vibrations": "calculated", "over_its_transition_state_from_the_bound_molecule": {"log10_prefactor_per_second_at_250_C": 13.1, "arrhenius_activation_energy_eV_at_250_C": {"r²SCAN+rVV10": 1.0, "rev-vdW-DF2": 0.94, "optB88-vdW": 0.96, "HSE06-D3(BJ)": 1.03, "ωB97M-V": 1.07}, "log10_rate_constant_per_second": {"r²SCAN+rVV10": [1.1, 3.4, 5.0, 6.1], "rev-vdW-DF2": [1.9, 4.0, 5.5, 6.5], "optB88-vdW": [1.6, 3.8, 5.3, 6.4], "HSE06-D3(BJ)": [0.8, 3.2, 4.8, 5.9], "ωB97M-V": [0.3, 2.8, 4.4, 5.6], "spread": [1.6, 1.2, 1.1, 0.9]}}, "log10_reverse_rate_constant_per_second": {"r²SCAN+rVV10": [12.2, 12.2, 12.2, 12.1], "rev-vdW-DF2": [12.2, 12.2, 12.1, 12.1], "optB88-vdW": [11.9, 11.9, 11.9, 12.0], "HSE06-D3(BJ)": [12.0, 12.0, 12.0, 12.0], "ωB97M-V": [11.4, 11.5, 11.6, 11.6], "spread": [0.8, 0.7, 0.6, 0.5]}, "log10_chance_that_a_colliding_molecule_reacts_before_it_leaves": {"r²SCAN+rVV10": [-4.6, -4.8, -4.9, -5.0], "rev-vdW-DF2": [-6.3, -6.2, -6.1, -6.0], "optB88-vdW": [-3.3, -3.8, -4.1, -4.3], "HSE06-D3(BJ)": [-3.4, -3.9, -4.2, -4.3], "ωB97M-V": [-3.7, -4.1, -4.4, -4.5], "spread": [3.0, 2.4, 2.0, 1.7]}, "log10_rate_per_site_per_second_if_it_were_the_only_reaction": {"r²SCAN+rVV10": [-0.5, -0.7, -0.9, -1.0], "rev-vdW-DF2": [-2.2, -2.2, -2.1, -2.0], "optB88-vdW": [0.7, 0.3, -0.1, -0.3], "HSE06-D3(BJ)": [0.5, 0.2, -0.1, -0.3], "ωB97M-V": [0.1, 0.0, -0.3, -0.5], "spread": [2.9, 2.5, 2.0, 1.7]}}, {"equation": "O–H* + HfCpCl₃ → O–HfCl₃* + CpH", "vibrations": "calculated and estimated", "over_its_transition_state_from_the_bound_molecule": {"log10_prefactor_per_second_at_250_C": 13.1, "log10_rate_constant_per_second": {"r²SCAN+rVV10": [-6.1, -2.4, 0.1, 1.9], "rev-vdW-DF2": [-5.0, -1.6, 0.8, 2.5], "optB88-vdW": [-5.5, -2.0, 0.5, 2.2], "HSE06-D3(BJ)": [-7.4, -3.5, -0.8, 1.1], "ωB97M-V": [-9.2, -4.9, -2.0, 0.1], "spread": [4.2, 3.3, 2.8, 2.4]}}, "log10_rate_per_site_per_second_if_it_were_the_only_reaction": {"r²SCAN+rVV10": [-7.6, -6.5, -5.8, -5.2], "rev-vdW-DF2": [-9.1, -7.8, -6.8, -6.1], "optB88-vdW": [-6.4, -5.5, -4.9, -4.4], "HSE06-D3(BJ)": [-7.8, -6.5, -5.7, -5.1], "ωB97M-V": [-9.4, -7.7, -6.8, -6.0], "spread": [3.0, 2.3, 1.9, 1.7]}}]}, "notes_on_the_results": {"doubts": ["The crystal's own narrow channels run straight through the slab, to its held back. Its lowest empty level lies at its back.", "One of the face's protons moved to, or well towards, another atom under the bound molecule. The binding includes that, and no barrier to it was searched for."]}, "run_times": ["placing of the adsorbate's starts, by geometry alone: 7 s on 4 vCPUs (Intel Xeon).", "relaxations with a learned potential, and not DFT, 2 runs (164 atoms): 1 to 26 s each on one shared H100.", "anneals by molecular dynamics, and relaxations with a learned potential, and not DFT, 3 runs (153 to 164 atoms): 35 to 65 s each on one shared H100.", "search for poses with the learned potential PET-MAD-S 1.6.0 and D3 (164 atoms): 1,782 s on 16 vCPUs (AMD EPYC).", "r²SCAN+rVV10 relaxation, with the learned potential PET-MAD choosing the steps, 15 runs (150 to 164 atoms): 41 to 347 s each on 16 vCPUs (AMD EPYC, Intel Xeon).", "r²SCAN+rVV10 single point, with a search for lower electronic states, 15 runs (150 to 164 atoms): 47 to 399 s each on 16 vCPUs (AMD EPYC, Intel Xeon).", "r²SCAN+rVV10 relaxation of a molecule in the DFT code, with the learned potential PET-MAD choosing the steps, 3 runs (2 to 14 atoms): 13 to 64 s each on 8 vCPUs (AMD EPYC, Intel Xeon).", "r²SCAN+rVV10 single point of a molecule in the DFT code, with a search for lower electronic states, 3 runs (2 to 14 atoms): 27 to 63 s each on 8 vCPUs (AMD EPYC, Intel Xeon).", "search for the step's paths with the learned potential PET-MAD and D3(BJ), 4 runs (164 atoms): 5,092 to 15,120 s each on 32 vCPUs (AMD EPYC).", "first guesses at the step's saddles with the learned potential PET-MAD and D3(BJ), 4 runs (164 atoms): 439 to 622 s each on 16 vCPUs (AMD EPYC, Intel Xeon).", "searches for saddles and their ends with a learned potential, and not DFT, 11 runs (164 atoms): 8 to 752 s each on one shared H100.", "turning groups about their bonds, with no energies, 3 runs: 2 to 5 s each on 4 vCPUs (AMD EPYC).", "checks of the proposed structures with the learned potential PET-MAD and D3(BJ), 3 runs (164 atoms): 399 to 614 s each on 8 vCPUs (AMD EPYC, Intel Xeon).", "r²SCAN+rVV10 search for saddles and their ends in the DFT code, with the learned potential PET-MAD choosing the steps, 2 runs (164 atoms): 1,380 to 3,022 s each on 32 vCPUs (AMD EPYC, Intel Xeon).", "rev-vdW-DF2 single point of a molecule in the DFT code, with a search for lower electronic states, 3 runs (2 to 14 atoms): 20 to 131 s each on 8 vCPUs (AMD EPYC, Intel Xeon).", "optB88-vdW single point of a molecule in the DFT code, with a search for lower electronic states, 3 runs (2 to 14 atoms): 30 to 129 s each on 8 vCPUs (Intel Xeon).", "HSE06-D3(BJ) single point of a molecule in the DFT code, with a search for lower electronic states (14 atoms): 14 s on one H100.", "ωB97M-V single point of a molecule in the DFT code, with a search for lower electronic states (14 atoms): 28 s on one H100.", "HSE06-D3(BJ) single point of a molecule in the DFT code, with a search for lower electronic states, 2 runs (2 to 11 atoms): 29 to 56 s each on 8 vCPUs (Intel Xeon).", "ωB97M-V single point of a molecule in the DFT code, with a search for lower electronic states, 2 runs (2 to 11 atoms): 78 to 134 s each on 8 vCPUs (Intel Xeon).", "rev-vdW-DF2 single point, with a search for lower electronic states, 2 runs (150 to 164 atoms): 35 to 87 s each on 16 vCPUs (AMD EPYC).", "optB88-vdW single point, with a search for lower electronic states, 2 runs (150 to 164 atoms): 47 to 64 s each on 16 vCPUs (AMD EPYC).", "HSE06-D3(BJ) single point, with a search for lower electronic states (150 atoms): 21 s on one H200.", "ωB97M-V single point, with a search for lower electronic states (150 atoms): 34 s on one H200.", "rev-vdW-DF2 single points on 4 structures in the DFT code, with a search for lower electronic states, 2 runs (164 atoms): 563 to 575 s each on 16 vCPUs (Intel Xeon).", "optB88-vdW single points on 4 structures in the DFT code, with a search for lower electronic states, 2 runs (164 atoms): 227 to 349 s each on 16 vCPUs (AMD EPYC, Intel Xeon).", "HSE06-D3(BJ) single points on 4 structures in the DFT code, with a search for lower electronic states, 2 runs (164 atoms): 760 to 765 s each on 16 vCPUs (AMD EPYC).", "a run of the DFT code that needed more memory, 2 runs (153 to 164 atoms): 716 to 6,543 s each on 16 vCPUs (AMD EPYC, Intel Xeon).", "ωB97M-V single points on 4 structures in the DFT code, with a search for lower electronic states, 2 runs (164 atoms): 5,149 to 5,608 s each on 32 vCPUs (Intel Xeon).", "r²SCAN+rVV10 force constants by finite differences in the DFT code, 11 runs (150 to 164 atoms): 119 to 1,452 s each on 16 vCPUs (AMD EPYC, Intel Xeon).", "r²SCAN+rVV10 force constants by finite differences in the DFT code, 2 runs (2 to 14 atoms): 43 to 839 s each on 8 vCPUs (AMD EPYC, Intel Xeon).", "HSE06-D3(BJ) single point, with a search for lower electronic states (164 atoms): 290 s on 16 vCPUs (AMD EPYC).", "ωB97M-V single point, with a search for lower electronic states (164 atoms): 847 s on 16 vCPUs (AMD EPYC)."]}